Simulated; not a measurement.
{"material": "amorphous SiO₂/largely crystalline HfO₂ with an oxide layer of Tm, at 10.9×10¹⁴ cations/cm²", "family": "thinner and thicker dipole layers between amorphous silica and largely crystalline hafnia", "design": {"dopant": "Tm", "codopant": null, "share": 50, "cations": 12}, "added_cations_1e14_per_cm2": {"Tm": 10.88}, "method": "Learned potentials made this structure. NEP89 quenched the two films, and PET-MAD relaxed them, and then, with every mass set to 25 u, melted the middle of the stack at 5000 K, held it at 3200 K for 4.5 ps, cooled it to 1400 K in 9 ps and then to 100 K, and relaxed it. r²SCAN in our DFT code at 500 eV (PAW, Γ point, dipole correction) then relaxed it for up to 12 steps, towards 0.12 eV/Å. Atoms tagged 0 stayed where the potentials put them, and those tagged 2 moved as one body. The undoped stacks' and crystalline oxides' values were calculated beforehand in our DFT code, with the same PAW files. A threshold shift is the vacuum step of a blank, which is the same stack with a layer of HfO₂, less this stack's. The learned potential is poor for open 4f shells, so it melted Lu in place of Tm, and only the DFT relaxation tells the two apart. There Tm is trivalent, with its 4f electrons held in the core, so their levels are left out of the gap. The blank's layer has as many cations as this one. What HSE06 adds to the blank is taken from a blank with eight. No cell was tested for whether bonds still join the silica to the hafnia.", "check_against_measurements": "At this dose the method failed its check. With La, Al and Y, mean shifts from the blank were 0.37 V off, where predicting no shift gives 0.29, though the three came out in the measured order. From the stack with no layer, which wasn't the check's zero, they were 0.20 V off. The measured values were interpolated or scaled from other doses, and the other elements and quantities are unchecked at this one. No measured shift was compared for Tm.", "limits": "There is no silicon channel, gate metal or fixed charge, and the layer was put at the interface by hand. The potentials have no explicit long-range electrostatics. PET-MAD's energies favour large dipoles more than r²SCAN's do, so it probably exaggerates differences between layers. The slab's free faces can set its gap. The melt's height is fixed by an assumed volume for each oxide, which the added thickness mostly repeats.", "note": "This is one small glass. Its step scatters from glass to glass by 0.6 to 1.2 V, depending on the layer, so only the mean of many is a prediction. A state's shares are as our DFT code divides it among the atoms, and another division would give other shares.", "caution": "Some of these results are doubtful; see the notes after them.", "zero_of_the_shifts": "The blank only adds HfO₂ to HfO₂, which should shift nothing, yet its vacuum step lies 0.41 ± 0.05 V from that of the stack with no layer, for an unknown cause. So the zero of these shifts is unsure by about that much, and those from the blank were mostly more negative than the measured ones. This layer's mean shift is negative from the blank and positive from the stack with no layer, so the calculation doesn't show which way it moves a threshold.", "threshold_shift_of_all_cells_V": {"mean": -0.392, "standard_error": 0.08, "cells": 128, "mean_from_the_stack_with_no_layer": 0.018}, "r2SCAN": {"vacuum_step_hafnia_less_silica_eV": -0.557, "slab_gap_eV": 4.315, "highest_filled_state_shares": {"O": 0.95, "Si": 0.0, "Hf": 0.05, "Tm": 0.0}, "lowest_empty_state_shares": {"O": 0.43, "Si": 0.01, "Hf": 0.48, "Tm": 0.08}, "threshold_shift_V": -0.993, "largest_force_left_eV_per_angstrom": 0.08, "dopants": {"Tm": {"effective_coordination_number": 5.57, "oxygen_bond_angstrom": 2.222, "share_of_its_oxygens_on_Si": 0.33, "share_of_its_oxygens_on_Hf": 0.76}}, "Si_O_Si_bridges": 40, "oxygens_on_one_Si": 16, "O_O_bonds": 0}, "structure_from_the_learned_potentials": {"cell_angstrom": [10.5, 10.5, 30.0], "elements": "O Si Si O O O Si O O O O Si O Si Si O Si Si O O O Si Si O O O O O O O O O Si O O O Si Si O O O Si O O O O Si O Si O Si O O O O Si O O Si Si O O Si Si O O Si O Si O O O Hf O O Hf O O Hf O O O Hf Hf Hf O O Hf O O Hf O O Hf O O O Hf O O O O O O Hf Hf O O O O O O O O O O O Hf Hf O O O O O O Hf Hf O O Hf O O Hf Hf Hf O O O O Hf O Hf Hf Hf O O O O Tm Tm Tm O O Tm Tm Tm O O O Tm O O O O O Tm O Tm Tm Tm O O Tm O", "tags": "110111100111101011111011101101111001010000000011000001100111110010010000122122112221122122111222111111122111211212221221112122122211222221111221111111111111111111111111111111", "positions_angstrom": [[1.28, 2.364, 9.406], [1.673, 7.996, 9.237], [0.545, 3.571, 8.651], [8.59, 1.705, 9.861], [0.449, 7.391, 10.085], [7.368, 2.916, 11.958], [1.669, 3.032, 13.49], [4.433, 6.752, 5.064], [5.133, 9.379, 5.56], [9.496, 9.816, 10.607], [4.865, 5.486, 9.299], [10.063, 6.053, 10.408], [6.012, 1.682, 9.981], [8.955, 9.348, 6.7], [10.258, 10.174, 12.07], [5.259, 4.156, 5.12], [6.721, 0.244, 14.953], [6.99, 3.837, 13.285], [5.262, 0.054, 15.678], [7.3, 10.005, 9.476], [0.068, 4.637, 9.765], [8.358, 6.497, 7.954], [3.47, 9.992, 10.988], [6.025, 7.032, 14.918], [0.724, 0.882, 11.608], [4.256, 7.725, 7.501], [8.739, 6.469, 9.528], [7.7, 9.513, 15.37], [6.817, 6.023, 7.878], [1.76, 4.088, 18.502], [8.337, 3.837, 14.262], [3.135, 1.042, 10.617], [5.832, 0.23, 9.277], [9.848, 2.943, 7.677], [9.446, 10.3, 7.914], [6.239, 0.334, 13.426], [4.066, 5.213, 5.498], [1.773, 1.864, 10.867], [5.896, 3.523, 7.53], [5.955, 1.586, 5.605], [10.474, 4.151, 5.387], [6.244, 3.152, 5.984], [1.408, 8.662, 7.738], [2.59, 8.597, 5.497], [10.284, 9.016, 5.775], [8.441, 7.936, 7.274], [7.151, 6.783, 13.774], [1.984, 3.093, 11.887], [6.064, 0.06, 6.218], [7.864, 3.404, 5.798], [1.165, 8.214, 6.204], [2.559, 4.74, 5.05], [1.379, 4.453, 7.553], [4.992, 9.807, 10.317], [6.884, 5.421, 12.911], [1.242, 4.994, 6.002], [0.971, 6.608, 6.033], [2.553, 6.642, 9.1], [7.301, 2.619, 10.382], [8.827, 0.148, 9.381], [0.042, 2.868, 13.757], [7.141, 4.047, 9.662], [9.262, 3.897, 6.462], [3.867, 6.323, 8.291], [2.444, 9.088, 10.123], [5.434, 0.229, 7.718], [4.122, 8.143, 5.903], [3.539, 9.717, 12.539], [6.134, 4.733, 8.591], [9.126, 5.378, 7.104], [7.634, 10.082, 6.061], [3.843, 5.244, 7.097], [10.042, 4.952, 13.865], [5.538, 7.727, 23.133], [5.536, 10.45, 22.94], [1.35, 0.365, 17.086], [9.037, 7.727, 23.132], [7.289, 5.241, 24.894], [7.476, 2.184, 19.124], [7.342, 3.818, 20.331], [9.04, 10.45, 22.94], [0.287, 2.8, 24.944], [9.037, 3.948, 24.521], [8.959, 5.055, 20.835], [4.913, 10.272, 17.698], [3.786, 5.241, 24.895], [9.035, 2.476, 23.132], [5.408, 6.635, 16.777], [3.786, 8.049, 24.946], [7.287, 2.799, 24.95], [9.304, 10.447, 20.857], [0.259, 1.191, 21.33], [9.983, 0.191, 16.102], [9.039, 9.197, 24.523], [0.288, 8.049, 24.946], [0.288, 10.492, 24.897], [9.848, 7.966, 16.813], [0.084, 7.743, 19.556], [5.679, 2.31, 18.286], [5.628, 6.186, 19.052], [7.274, 6.311, 21.273], [1.65, 1.422, 19.035], [4.023, 10.133, 19.484], [0.286, 5.242, 24.895], [2.038, 3.947, 24.521], [7.11, 7.511, 19.578], [1.717, 6.779, 18.981], [3.822, 6.337, 21.308], [7.287, 10.49, 24.897], [3.863, 1.146, 21.375], [4.419, 8.398, 17.377], [9.039, 5.201, 22.937], [1.721, 4.58, 14.06], [2.038, 10.45, 22.94], [5.538, 5.201, 22.938], [5.538, 2.476, 23.134], [7.339, 1.062, 21.084], [5.538, 3.948, 24.521], [7.287, 6.612, 23.421], [8.78, 3.133, 17.823], [8.968, 6.252, 19.133], [0.14, 6.422, 21.199], [2.038, 2.476, 23.132], [0.378, 9.131, 20.953], [3.787, 2.8, 24.947], [3.787, 1.361, 23.423], [5.327, 5.16, 20.772], [7.288, 8.049, 24.948], [2.036, 5.201, 22.938], [2.038, 9.197, 24.522], [9.272, 1.011, 19.075], [6.133, 8.726, 20.73], [0.286, 6.611, 23.42], [5.538, 9.198, 24.523], [0.286, 1.361, 23.421], [2.037, 7.728, 23.13], [3.787, 10.491, 24.898], [10.463, 3.855, 20.428], [3.91, 3.926, 20.252], [0.193, 2.79, 18.747], [8.755, 8.865, 19.544], [7.286, 1.362, 23.423], [3.787, 6.612, 23.42], [5.516, 0.041, 20.824], [7.142, 7.755, 17.537], [0.765, 2.384, 16.754], [10.335, 4.998, 15.899], [8.954, 0.034, 12.994], [7.2, 9.802, 11.958], [8.499, 9.635, 17.464], [8.707, 6.107, 16.81], [8.685, 6.652, 14.513], [0.443, 9.029, 12.938], [3.499, 2.659, 18.568], [5.857, 3.233, 16.163], [2.367, 7.872, 17.22], [5.73, 3.311, 14.077], [7.36, 1.546, 15.733], [3.324, 0.862, 17.125], [2.083, 4.487, 16.288], [2.518, 1.911, 14.247], [6.71, 0.055, 18.631], [3.868, 3.516, 16.687], [6.72, 5.082, 16.69], [7.289, 7.981, 12.725], [2.07, 0.054, 20.667], [3.397, 6.195, 16.444], [9.412, 2.316, 15.621], [3.45, 0.065, 14.429], [2.054, 5.227, 20.52], [2.043, 9.49, 15.716], [9.938, 5.763, 11.995], [9.7, 8.932, 14.696], [1.141, 9.355, 18.424]]}, "structure_after_r2SCAN": {"cell_angstrom": [10.5, 10.5, 30.0], "elements": "O Si Si O O O Si O O O O Si O Si Si O Si Si O O O Si Si O O O O O O O O O Si O O O Si Si O O O Si O O O O Si O Si O Si O O O O Si O O Si Si O O Si Si O O Si O Si O O O Hf O O Hf O O Hf O O O Hf Hf Hf O O Hf O O Hf O O Hf O O O Hf O O O O O O Hf Hf O O O O O O O O O O O Hf Hf O O O O O O Hf Hf O O Hf O O Hf Hf Hf O O O O Hf O Hf Hf Hf O O O O Tm Tm Tm O O Tm Tm Tm O O O Tm O O O O O Tm O Tm Tm Tm O O Tm O", "tags": "110111100111101011111011101101111001010000000011000001100111110010010000122122112221122122111222111111122111211212221221112122122211222221111221111111111111111111111111111111", "positions_angstrom": [[1.324, 2.33, 9.294], [1.673, 7.987, 9.222], [0.545, 3.571, 8.651], [8.594, 1.683, 9.859], [0.448, 7.382, 10.061], [7.379, 2.917, 11.927], [1.291, 2.904, 13.31], [4.433, 6.752, 5.064], [5.133, 9.379, 5.56], [9.433, 9.739, 10.564], [4.865, 5.483, 9.294], [10.052, 6.054, 10.39], [6.022, 1.688, 9.949], [8.955, 9.348, 6.7], [10.27, 10.11, 11.979], [5.259, 4.156, 5.12], [6.412, 0.106, 14.673], [6.8, 3.836, 13.175], [4.892, -0.188, 15.219], [7.293, 10.009, 9.396], [0.061, 4.624, 9.771], [8.358, 6.497, 7.954], [3.483, 9.968, 10.934], [5.702, 6.953, 14.636], [0.674, 0.813, 11.41], [4.256, 7.725, 7.501], [8.732, 6.472, 9.519], [7.423, 9.389, 15.068], [6.817, 6.023, 7.878], [1.392, 3.866, 18.326], [8.04, 3.872, 14.299], [3.155, 1.039, 10.622], [5.828, 0.242, 9.259], [9.848, 2.943, 7.677], [9.446, 10.3, 7.914], [6.266, 0.436, 13.13], [4.066, 5.213, 5.498], [1.758, 1.822, 10.768], [5.896, 3.523, 7.53], [5.955, 1.586, 5.605], [10.474, 4.151, 5.387], [6.244, 3.152, 5.984], [1.408, 8.662, 7.738], [2.59, 8.597, 5.497], [10.284, 9.016, 5.775], [8.441, 7.936, 7.274], [6.915, 6.772, 13.578], [1.795, 3.077, 11.767], [6.064, 0.06, 6.218], [7.864, 3.404, 5.798], [1.165, 8.214, 6.204], [2.559, 4.74, 5.05], [1.379, 4.453, 7.553], [4.994, 9.792, 10.258], [6.75, 5.389, 12.714], [1.242, 4.994, 6.002], [0.971, 6.608, 6.033], [2.55, 6.632, 9.091], [7.31, 2.616, 10.362], [8.818, 0.138, 9.36], [-0.355, 2.838, 13.504], [7.166, 4.04, 9.632], [9.262, 3.897, 6.462], [3.867, 6.323, 8.291], [2.436, 9.117, 10.048], [5.434, 0.229, 7.718], [4.122, 8.143, 5.903], [3.539, 9.578, 12.446], [6.134, 4.733, 8.591], [9.126, 5.378, 7.104], [7.634, 10.082, 6.061], [3.843, 5.244, 7.097], [9.799, 4.927, 13.786], [5.048, 7.701, 22.768], [5.046, 10.424, 22.574], [0.913, 0.218, 16.882], [8.547, 7.7, 22.766], [6.799, 5.214, 24.529], [7.081, 2.19, 18.841], [6.879, 3.79, 20.044], [8.55, 10.424, 22.575], [-0.204, 2.774, 24.579], [8.547, 3.922, 24.156], [8.477, 5.046, 20.5], [4.497, 10.091, 17.25], [3.296, 5.215, 24.53], [8.545, 2.45, 22.766], [5.002, 6.543, 16.475], [3.296, 8.023, 24.581], [6.797, 2.773, 24.585], [8.84, 10.384, 20.528], [-0.185, 1.144, 20.935], [9.578, 0.081, 15.941], [8.548, 9.171, 24.158], [-0.202, 8.023, 24.581], [-0.202, 10.465, 24.532], [9.459, 7.899, 16.934], [-0.444, 7.674, 19.139], [5.32, 2.295, 18.06], [5.147, 6.109, 18.705], [6.768, 6.331, 20.931], [1.208, 1.262, 18.692], [3.574, 10.521, 18.943], [-0.204, 5.215, 24.53], [1.548, 3.921, 24.156], [6.526, 7.513, 19.267], [1.122, 6.551, 18.618], [3.323, 6.291, 20.937], [6.797, 10.464, 24.532], [3.364, 1.082, 21.017], [3.883, 8.269, 17.106], [8.549, 5.174, 22.572], [1.412, 4.403, 13.964], [1.548, 10.423, 22.575], [5.048, 5.175, 22.573], [5.048, 2.45, 22.769], [6.878, 1.019, 20.726], [5.048, 3.921, 24.156], [6.797, 6.586, 23.056], [8.408, 3.133, 17.531], [8.427, 6.2, 18.82], [-0.36, 6.38, 20.851], [1.548, 2.449, 22.767], [-0.143, 9.062, 20.591], [3.297, 2.774, 24.582], [3.297, 1.334, 23.058], [4.839, 5.112, 20.438], [6.798, 8.023, 24.583], [1.546, 5.174, 22.573], [1.547, 9.17, 24.157], [8.818, 0.898, 18.705], [5.297, 8.676, 20.242], [-0.204, 6.585, 23.055], [5.048, 9.171, 24.158], [-0.204, 1.335, 23.056], [1.547, 7.701, 22.765], [3.297, 10.465, 24.533], [9.95, 3.807, 20.108], [3.472, 3.826, 20.001], [-0.239, 2.669, 18.502], [8.175, 8.803, 19.328], [6.796, 1.335, 23.058], [3.297, 6.586, 23.055], [5.038, 0.06, 20.399], [6.653, 7.721, 17.227], [0.332, 2.292, 16.494], [10.149, 5.205, 15.75], [8.991, -0.07, 12.946], [7.214, 9.762, 11.793], [7.992, 9.604, 17.207], [8.284, 5.996, 16.61], [8.412, 6.669, 14.378], [0.526, 9.011, 12.839], [3.144, 2.398, 18.453], [5.447, 3.116, 15.923], [1.836, 7.624, 16.921], [5.475, 3.298, 13.832], [6.945, 1.364, 15.63], [2.835, 0.525, 16.5], [1.732, 4.293, 16.163], [1.973, 1.633, 13.989], [6.22, -0.054, 18.291], [3.452, 3.199, 16.494], [6.274, 4.992, 16.452], [7.087, 7.928, 12.495], [1.588, -0.112, 20.306], [3.042, 6.009, 16.184], [9.012, 2.139, 15.362], [2.826, -0.243, 14.279], [1.551, 5.124, 20.212], [1.266, 9.15, 15.446], [9.865, 5.814, 11.968], [9.608, 8.86, 14.56], [0.94, 9.213, 18.257]]}, "notes_on_the_results": {"known_limit": "Where our DFT code holds a lanthanide's 4f shell in the core, it uses pslibrary's PAW files with an added f projector. That projector was set by agreement with VASP, so a repeat in VASP isn't wholly independent. "}, "run_times": ["melt and quench of 2 cells with the learned potential PET-MAD, 64 runs (174 atoms): 3,238 to 5,021 s each on 4 vCPUs (AMD EPYC).", "r²SCAN relaxation in our DFT code, 128 runs (174 atoms): 156 to 1,093 s each on 16 vCPUs (AMD EPYC, Intel Xeon).", "HSE06 single point in our DFT code, 4 runs (174 atoms): 609 to 1,750 s each on 16 vCPUs (AMD EPYC, Intel Xeon)."]}